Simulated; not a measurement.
{"formula": "Ba3SrZn2W2O12", "space_group": "R3m", "property": "point defect", "of": {"defect": "O vacancy", "site": ["O", "9b", 0.1745, 0.8255, 0.0816]}, "method": {"name": "DD-RSH-CAM supercell at one k-point, with the atoms held where r²SCAN left them after a search in PBEsol, and corrected for its size", "program": "VASP 6.6.1, with our DFT code for the band gap and the permittivities, and pydefect 0.10.1 for the correction", "known_error": "Seven anion vacancies' levels were 0.2 eV from measured ones on average."}, "notes": ["The remaining notes are on the crystal's structure and ground state.", "In a wide-gap oxide of Ti, V, Nb, Ta, Mo or W, the gap in r²SCAN is typically 0 to 15% below the measured edge of absorption, by our tests."], "caution": "Some of these results are doubtful; see the notes after them.", "structure": {"cell": {"a": 5.716, "c": 27.984}, "sites": [["Ba", "3a", 0, 0, 0], ["Ba", "3a", 0, 0, 0.2499], ["Ba", "3a", 0, 0, 0.4997], ["Sr", "3a", 0, 0, 0.7498], ["Zn", "3a", 0, 0, 0.1246], ["Zn", "3a", 0, 0, 0.6251], ["W", "3a", 0, 0, 0.3756], ["W", "3a", 0, 0, 0.8739], ["O", "9b", 0.1576, 0.8424, 0.8339], ["O", "9b", 0.1599, 0.8401, 0.3362], ["O", "9b", 0.1745, 0.8255, 0.0816], ["O", "9b", 0.1748, 0.8252, 0.5806]], "relaxed_in": "r²SCAN", "starting_structure": "a calculated one from the Materials Project"}, "values": {"host_band_gap_eV": 5.56, "stable_charges": [2, 0], "further_charges_may_be_stable": true, "transition_levels": [{"charges": "+2/0", "above_valence_band_eV": 4.49, "below_conduction_band_eV": 1.07}]}, "ground_state": {"method": "r²SCAN", "program": "our DFT code", "energy_above_hull_meV_per_atom": 6, "magnetic_order": "none"}, "notes_on_the_results": {"notes": ["Charges from +2 to 0 were calculated, in a supercell of 60 atoms whose images lie 9.9 Å apart. There, at one mean-value k-point, away from Γ, VASP relaxed nine defect structures with PBEsol, and then, with r²SCAN, the best at each charge that the defect held. A relaxation stops, often at its first step in the second functional, once it is predicted to gain under 4 meV more in the first or 8 meV in the second, and that gain is counted. One that runs out of steps may have up to 50 meV left. The size correction (after Kumagai and Oba) uses a static permittivity of 34 to 36 by axis. Of three sites it is on the one that is lowest at a charge of +2, by 0.08 and 0.15 eV in PBEsol. Its other charges were started only there, and on another site its levels may differ. Of the four sites that O has, only three were calculated.", "VASP then ran DD-RSH-CAM on three of the defect's structures and on the perfect cell, with the atoms held. Those are the states that were stable in r²SCAN or might become so, and the hybrid hasn't tested any other charge. The valence-band top is the perfect cell's highest level, moved by r²SCAN's step from its k-point to the true top, and the gap of 5.6 eV is DD-RSH-CAM's by our DFT code. These values leave out spin–orbit coupling, which narrows the ground state's gap by 0.09 eV. DD-RSH-CAM's share of exact exchange falls from 100% at short range to 22% at long range, which is the inverse of the crystal's electronic permittivity, and is half way between at 0.3 Å. Where a band edge is made of d levels whose shell isn't full, DD-RSH-CAM's gap can be far too wide: by 1 to 3 eV in the monoxides from MnO to NiO (Liu et al., 2020, J. Phys.: Condens. Matter 32, 015502). In our tests it is 0.7 eV too wide in TiO₂, whose shell is empty, and in LiCoO₂, whose cobalt has no moment, it is 6.5 eV where HSE06 gives 4.2.", "As the Fermi level rises through the gap, the defect's charge goes from +2 to 0. (+2/0) lies 4.49 eV above the valence-band top and 1.07 eV below the conduction-band bottom. It takes more than one electron at once, but there the charge +1 lies 0.02 eV higher, so near that a negative U isn't shown. No negative state was found to be stable in the gap.", "Counting from the valence-band top, the study from r²SCAN's energies, in HSE06's gap of 4.5 eV, has (+2/0) at 3.60 eV. That puts (+2/0) 0.88 eV below HSE06's conduction-band bottom.", "At a charge of +2, its nearest W (at first 1.92 Å away) moves about 0.2 Å outwards, and its nearest Zn (at first 2.10 Å away) moves about 0.15 Å outwards. At a charge of 0, its nearest W (at first 1.92 Å away) moves by under 0.05 Å on average, and its nearest Zn (at first 2.10 Å away) moves about 0.8 Å inwards.", "At a charge of +1, DD-RSH-CAM leaves a force of 0.9 eV/Å, net of any in the perfect cell, on an atom of a localised state that misses being stable by 0.02 eV, so that state might gain up to some tenths of an eV by relaxing.", "No run was made at a negative charge, since the search stops where PBEsol shows no level of the defect's own for more electrons, so such a state isn't ruled out."]}, "run_times": {"this_property": ["Our DFT code, r²SCAN DFPT permittivity and Born charges with their ground state (20 atoms, 32 k-points, further k-points of its own for the field's response): 35 s on 4 vCPUs (AMD EPYC 9R45).", "Our DFT code, RPA@r²SCAN dielectric matrix at one q-point with its ground state (20 atoms, 4 k-points, 1,101 empty bands, 150 eV screening cutoff): 35 s on 16 vCPUs (Intel Xeon).", "Our DFT code, DD-RSH-CAM single point (20 atoms, 25 k-points): 45 s on 16 vCPUs (AMD EPYC).", "Our DFT code, DD-RSH-CAM's screened stand-in single point with band energies (20 atoms, 25 k-points, bands at 3 k-points): 50 s on 16 vCPUs (AMD EPYC).", "Our DFT code, r²SCAN single point (20 atoms, 32 k-points): 15 s on 4 vCPUs (Intel Xeon).", "Our DFT code, HSE06 single point with band energies (20 atoms, 25 k-points, bands at 3 k-points): 63 s on 16 vCPUs (AMD EPYC).", "Our DFT code, r²SCAN single point with band energies (20 atoms, 108 k-points, bands at 4 k-points): 24 s on 4 vCPUs (Intel Xeon).", "Our DFT code, r²SCAN DFPT Γ-point phonons, permittivity and Born charges with their ground state (20 atoms, 32 k-points, further k-points of its own for the field's response): 41 s on 16 vCPUs (AMD EPYC).", "pydefect, finite-size charge corrections, 10 runs: 2 s each on 4 vCPUs, summing to 20 s.", "Its runs, timed or not, include those on the perfect crystal, and the semilocal search for the defect's structures."]}}